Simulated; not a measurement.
{"formula": "V3O7", "space_group": "I4/mmm", "property": "orbital make-up of the electronic states", "method": {"name": "r²SCAN+U (U = 1 eV on V), with Löwdin's projections of the states", "program": "our DFT code", "known_error": "In our tests on eleven compounds of Cr to Ni, VASP's U, which acts on other orbitals than our DFT code's, gave the d states 1 to 9 points more of the valence edge, in one made the lowest empty state another band's, and moved the d states' centre up by up to 0.4 eV and the anion's p down by up to 0.6 in the five where those were compared, while another choice of orbitals often changes a share by 10 to 60% of itself."}, "notes": ["Our DFT code projects the states on free atoms' orbitals, made orthogonal by Löwdin's method, and our own script averages over energy, so counts and shares are approximate.", "A shell's centre is the mean energy of the middle 80% of its filled states, over all its element's atoms, and its marks are the means around their 10% and 90% points. Its count includes its share of the bonds, so a formally empty shell has one too.", "What a shell has below the lowest energy that is counted, as in the 2s bands of N, O and F, is left out, so its count can be short.", "Energies are from the Fermi level, and states are counted down to −12 eV. A shell may have gaps between its marks, so its centre is a mean and needn't be a level. Weight in a distant band can pull a mark far out, and the centre too.", "The U lowers the filled states of the shell that it acts on and raises the empty ones, so these figures depend on its size.", "Densities of states are of both spins, and are converged to about 5%, except beside narrow peaks and in dips. Those at the Fermi level are averaged over about 0.1 eV, so beside a steep edge they take in its tail.", "The rest of the states lies in shells that aren't named, such as most elements' outer s, or in no orbital, as between the atoms. Most metals' empty p shells aren't projected on, so their neighbours' counts and shares take in part of that weight.", "The remaining notes are on the crystal's structure and ground state.", "r²SCAN+U can choose the wrong magnetic order, or give one to a crystal that really has none.", "A U can give moments to a compound with one d electron that really has none, as it does the metal SrVO₃, and VO₂, whose ions really pair."], "caution": "The crystal's structure or ground state is in some doubt; see the notes after the results.", "values": {"filled_shells": {"V 3d": {"electrons_per_atom": 2.9, "centre_eV": -4.99, "lower_mark_eV": -6.7, "upper_mark_eV": -1.7}, "O 2p": {"electrons_per_atom": 4.7, "centre_eV": -4.4, "lower_mark_eV": -6.5, "upper_mark_eV": -2.4}}, "states_at_the_fermi_level_per_eV_per_atom": 0.068, "mean_states_per_eV_per_atom_in_ranges_from_the_fermi_level": {"−1.5 to 0 eV": 0.067, "−0.3 to 0 eV": 0.078, "0 to 0.3 eV": 0.072, "0 to 1.5 eV": 0.43}, "shares_at_the_fermi_level_percent": {"V 3d": 75, "O 2p": 23, "the rest": 2}, "states_at_the_fermi_level_per_eV_per_atom_of_its_element": {"V 3d": 0.17, "O 2p": 0.022}}, "structure": {"cell": {"a": 13.966, "c": 3.577}, "sites": [["V", "2a", 0, 0, 0], ["V", "8h", 0.1829, 0.1829, 0], ["V", "8i", 0.3636, 0, 0], ["O", "2b", 0, 0, 0.5], ["O", "8h", 0.0999, 0.0999, 0], ["O", "8h", 0.2938, 0.2938, 0], ["O", "8j", 0.0939, 0.5, 0], ["O", "16l", 0.093, 0.291, 0]], "relaxed_in": "r²SCAN+U (U = 1 eV on V)", "starting_structure": "a calculated one from the Materials Project"}, "ground_state": {"method": "r²SCAN+U", "program": "our DFT code", "energy_above_hull_meV_per_atom": 9, "magnetic_order": "ferromagnetic", "kind_of_order_is_decided_in_this_method": false}, "notes_on_the_results": {"notes": ["Within 1.5 eV of the Fermi level the density of states, per eV and atom and averaged over about 0.1 eV, is highest (1.24) at +1.45 eV. Unaveraged, it is under 0.002, as in a gap or a very light band, from about −1.71 to −1.11 eV.", "The remaining notes are on the crystal's structure and ground state.", "Another structure of this formula, one from the Materials Project in space group C2/c, lies 8 meV per atom below the crystal.", "The magnetic order is undecided, since the lowest states are too close to rank with confidence.", "The gap depends on the order: in r²SCAN+U and on the same k-points, another state, with opposed spins and no net moment, has a gap of 0.62 eV.", "The electrons with a U may settle in several states, and this is the lowest that a search found in this cell.", "The ground state's Fermi level lies about 1.1 eV above a gap of about 0.6 eV, with 3 electrons between them for every 30 atoms.", "The crystal comes out as a metal with its U, which suits insulators: a U favours moments, and an order of charges or orbitals that would open a gap can be missed."]}, "run_times": {"this_property": ["Our DFT code, r²SCAN+U single point with density of states (30 atoms, 10×10×10 k-mesh, 19×19×19 k-mesh for the density of states, spin-polarised): 18 min on 16 vCPUs (AMD EPYC)."]}}